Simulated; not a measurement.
{"formula": "MnInF3", "space_group": "P-1", "property": "surface energy and band edges", "of": {"face": "(0 0 1)", "termination": "In, with F at 0.28 Å beneath it as cut"}, "method": {"name": "r²SCAN+U+rVV10 (U = 1.7 eV on Mn) on a slab, with HSE06 for the band edges that are marked so", "program": "our DFT code", "known_error": "Magnets with a gap are untested, and on ten faces of other crystals ionisation energies were on average 0.8 eV too low in r²SCAN and 0.4 eV off in HSE06, and up to 1.7 and 1.1 too low. No slab in those tests had a U."}, "notes": ["The slab was started in the crystal's magnetic order, and no other was tried at the face.", "The moments are sizes, for each element's outermost atoms, however deep those lie. Each is within a sphere whose radius is about 0.4 of its atom's shortest bond, so a change in that bond at the face changes the value by that alone.", "The cut breaks 8.5 In–F (2.37 Å) bonds per nm², for the two new faces together.", "With a U, the d or f electrons at a face may have several states, and no other was sought.", "The slab is bare and stoichiometric. A learned potential (PET-OMat) chose its cut and starting positions, from which r²SCAN+U+rVV10 relaxed it, with its middle held. A reconstruction may have been missed.", "The remaining notes are on the crystal's structure and ground state.", "In our tests on five chlorides and bromides, the gap in r²SCAN with a U was up to 1.5 eV too narrow. We have tested no fluoride, whose gap may be several eV too narrow.", "r²SCAN+U+rVV10 can choose the wrong magnetic order, or give one to a crystal that really has none."], "caution": "The crystal's structure or ground state is in some doubt; see the notes after the results.", "values": {"surface_energy_J_per_m2": 0.24, "ionisation_energy_eV": 4.54, "electron_affinity_eV": 3.01, "ionisation_energy_hse06_eV": 4.65, "electron_affinity_hse06_eV": 2.6, "gap_at_face_eV": 1.54, "tensile_surface_stress_averaged_over_directions_N_per_m": 1.0, "outer_atoms_move_out_from_slab_middle_A": {"In": 0.05}, "moment_within_spheres_of_topmost_atoms_μB": {"Mn": 4.14}, "their_moment_within_spheres_in_the_crystal_μB": {"Mn": 4.22}}, "structure": {"cell": {"a": 4.272, "b": 5.878, "c": 6.909, "alpha": 98.72, "beta": 92.99, "gamma": 109.55}, "sites": [["Mn", "2i", 0.1203, 0.2687, 0.4209], ["In", "2i", 0.3852, 0.7628, 0.1047], ["F", "2i", 0.0489, 0.893, 0.3295], ["F", "2i", 0.0711, 0.3636, 0.146], ["F", "2i", 0.3416, 0.6496, 0.554]], "relaxed_in": "r²SCAN+U+rVV10 (U = 1.7 eV on Mn)", "starting_structure": "a calculated one from the Alexandria database", "slab": {"atoms": 60, "thickness_A": 20.4, "surface_cell": {"a": 5.88, "b": 8.54, "gamma": 109.6}}}, "ground_state": {"method": "r²SCAN+U+rVV10", "program": "our DFT code", "energy_above_hull_meV_per_atom": 88, "magnetic_order": "antiferromagnetic"}, "repeats": [{"of": "a slab", "report": ["VASP repeated this slab, with its atoms where our DFT code left them. Its figures, with our DFT code's in brackets, are: surface energy 0.23 J/m² (0.24 J/m²); surface stress 1.0 N/m (1.0 N/m); ionisation energy 4.54 eV (4.54 eV); electron affinity 3.00 eV (3.01 eV).", "Its runs were for 2 slabs together."], "run_times": {"this_calculation": ["Our DFT code, r²SCAN+U+rVV10 single point, 2 runs (20 atoms, spin-polarised): 7 s (36 k-points) and 22 s (150 k-points) on 16 vCPUs (AMD EPYC)."]}}], "notes_on_the_results": {"notes": ["The remaining notes are on the crystal's structure and ground state.", "The crystal's relaxation began in space group C2/m with 10 atoms in the primitive cell, and didn't keep that symmetry.", "Another structure of this formula, one from the Materials Project in space group R3m, lies 33 meV per atom below the crystal."]}, "run_times": {"this_property": ["The learned potential PET-OMat, first guess at the structure, which DFT may not use (20 atoms): 12 s on 4 vCPUs (AMD EPYC).", "The learned potential PET-OMat, screening and relaxations of candidate slabs, 4 runs: from 1.7 min (at most 96 atoms, 1 face) to 6.9 min (at most 96 atoms, 12 faces) on 16 vCPUs (AMD EPYC), summing to 15 min.", "Our DFT code, r²SCAN+U+rVV10 relaxation in a fixed cell, 9 runs (6 k-points, spin-polarised, cell with vacuum): from 34 s (40 atoms, 7 steps) to 2.1 min (100 atoms, 8 steps) on 16 vCPUs (AMD EPYC), summing to 10 min.", "Our DFT code, r²SCAN+U+rVV10 single point, 16 runs (spin-polarised): from 8 s (20 atoms, 45 k-points) to 89 s (100 atoms, 8 k-points, cell with vacuum) on 16 vCPUs (AMD EPYC), summing to 8.5 min.", "Our DFT code, r²SCAN+U+rVV10 single point with band energies, 5 runs (spin-polarised): from 9 s (20 atoms, 36 k-points, bands at 1 k-point) to 4.2 min (100 atoms, 8 k-points, bands at 22 k-points, cell with vacuum) on 16 vCPUs (AMD EPYC), summing to 9.2 min.", "Our DFT code, HSE06 single point with band energies (20 atoms, 36 k-points, bands at 3 k-points, spin-polarised): 58 s on 16 vCPUs (AMD EPYC).", "Our DFT code, HSE06 single point, 4 runs (spin-polarised, cell with vacuum): from 64 s to 3.3 min (both of those: 40 atoms, 4 k-points) on 16 vCPUs, summing to 8.8 min.", "Together these used 14 vCPU-hours.", "These runs were for 5 cuts of its faces together."]}}